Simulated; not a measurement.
{"formula": "Pu2HCl3", "space_group": "C2/m", "property": "electric field gradients and quadrupole couplings", "method": {"name": "r²SCAN+U (U = 1 eV on Pu)", "program": "dft", "known_error": "In our tests on 74 crystals, none a known magnet or with a U, 83 quadrupole couplings lay typically 10% from the measured ones, but small ones can be far off, and in four salts with nearly degenerate d orbitals Fe's Mössbauer splittings were mostly 1.6 to 3 times too large."}, "notes": ["The gradients are for atoms at rest. Vzz is the tensor's principal value of largest size. A coupling is the size of eQVzz/h, for the isotope's tabulated quadrupole moment Q (Stone, IAEA, INDC(NDS)-0833, 2021). A site's number counts its element's sites in the structure's order.", "Spin–orbit coupling is left out, which can move the gradients at and beside Pu. In our tests it moved some heavy elements' by next to nothing, and Bi's in Bi₂Se₃ by over half.", "The gradients are those of the magnetic state, whose order, uneven filling of the orbitals or slight distortion can give a site a gradient or an asymmetry that the structure's symmetry forbids. Where it makes a site's atoms differ, the largest is given. An NQR line leaves out the hyperfine field of that order, which would split it.", "Our tests had no ²H.", "The remaining notes are on the crystal's structure and ground state.", "The ground state's moments on plutonium are the spins alone, without the orbital moments that spin–orbit coupling brings. The real moments on plutonium, and their order, may be quite different, and in many such metals they vanish.", "r²SCAN+U can choose the wrong magnetic order, or give one to a crystal that really has none."], "caution": "Some of these results are doubtful; see the notes after them.", "structure": {"cell": {"a": 15.267, "b": 4.138, "c": 10.379, "beta": 114.87}, "sites": [["Pu", "4i", 0.093, 0, 0.4502], ["Pu", "4i", 0.3618, 0, 0.1936], ["H", "4i", 0.0799, 0, 0.6718], ["Cl", "4i", 0.1554, 0, 0.0061], ["Cl", "4i", 0.2722, 0, 0.3833], ["Cl", "4i", 0.4434, 0, 0.7579]], "relaxed_in": "r²SCAN+U (U = 1 eV on Pu)", "starting_structure": "a calculated one from the Alexandria database"}, "values": {"sites": {"Pu1": {"Vzz_1e21_V_per_m2": null}, "Pu2": {"Vzz_1e21_V_per_m2": null}, "H": {"Vzz_1e21_V_per_m2": 0.07, "asymmetry": 0.77, "isotope": "2H", "quadrupole_coupling_size_MHz": 0.0047, "highest_NQR_line_MHz": 0.0044}, "Cl1": {"Vzz_1e21_V_per_m2": -2.04, "asymmetry": 0.48, "Vzz_axis": "at 69° to its shortest bond (to Pu)", "isotope": "35Cl", "quadrupole_coupling_size_MHz": 4.03, "highest_NQR_line_MHz": 2.09}, "Cl2": {"Vzz_1e21_V_per_m2": 2.62, "asymmetry": 0.65, "Vzz_axis": "towards a neighbouring Pu", "isotope": "35Cl", "quadrupole_coupling_size_MHz": 5.17, "highest_NQR_line_MHz": 2.76}, "Cl3": {"Vzz_1e21_V_per_m2": -0.84, "asymmetry": 0.97, "Vzz_axis": "at 12° to its shortest bond (to Pu)", "isotope": "35Cl", "quadrupole_coupling_size_MHz": 1.65, "highest_NQR_line_MHz": 0.947}}}, "ground_state": {"method": "r²SCAN+U", "program": "dft", "energy_above_hull_meV_per_atom": 0, "magnetic_order": "antiferromagnetic", "kind_of_order_is_decided_in_this_method": false}, "notes_on_the_results": {"notes": ["In 10²¹ V/m², Vzz comes out as +11.9 (asymmetry 0.14) at Pu1 and +10.3 (asymmetry 0.54) at Pu2. That isn't given as a value, since the f shell may be partly filled, and this calculation can't be relied on for which of its orbitals are filled.", "By Löwdin's projections, Cl1's p orbital along the axis of Vzz holds 1.82 electrons, and the two across it 1.77 each on average; Cl2's p orbital along the axis of Vzz holds 1.75 electrons, and the two across it 1.79 each on average; Cl3's p orbital along the axis of Vzz holds 1.78 electrons, and the two across it 1.78 each on average. These counts move charge from anions to cations, so they compare only between sites with like neighbours, and to about 0.03 electron. In our tests an imbalance of under 0.2 electron followed the gradient poorly.", "At H, a coarser mesh of k-points may change the gradient by up to a quarter, or by 0.04 × 10²¹ V/m² where it is small.", "Where the asymmetry is near 1, Vzz's sign and axis say little.", "The remaining notes are on the crystal's structure and ground state.", "The lowest calculated mixture of competing phases rests on the fitted energy of Pu, with which that metal's compounds can be off by 1 eV for each of its atoms. Alloys and other metal-rich compounds of Pu are left out in r²SCAN+U, and one of them might lower the mixture.", "The magnetic order is undecided, since the lowest states are too close to rank with confidence.", "The gap depends on the order: in r²SCAN+U and on the same k-points, another state, with a net moment of 6.0 μB per formula unit, has a gap of 0.28 eV.", "An order of the f orbitals strains the crystal by up to 0.7% and shifts atoms by up to 0.03 Å, which is averaged out in the structure that is given.", "The electrons with a U may settle in several states, and this is the lowest that a search found in this cell.", "The crystal comes out as a metal with its U, which suits insulators: a U favours moments, and an order of charges or orbitals that would open a gap can be missed."]}, "run_times": {"this_property": ["r²SCAN+U single point with electric field gradients (24 atoms, 336 k-points, spin-polarised): 20 min on 32 vCPUs (Intel Xeon).", "r²SCAN+U single point with electric field gradients (24 atoms, 180 k-points, spin-polarised): 13 min on 16 vCPUs (Intel Xeon).", "r²SCAN+U single point (24 atoms, 144 k-points, spin-polarised): 12 min on 16 vCPUs (Intel Xeon).", "Together these used 17 vCPU-hours."]}}